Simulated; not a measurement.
{"formula": "CsCuCl2", "space_group": "R-3m", "property": "Bader charges", "method": {"name": "r²SCAN+rVV10, with Bader's analysis of the density", "program": "our DFT code", "known_error": "In our tests on over 100 crystals, our DFT code's and VASP's mean charges of an element differed by 0.01 e in the median, and by about 0.3 e at most, in perchlorates, where our DFT code's match a calculation with all the electrons."}, "notes": ["A Bader charge is not an oxidation state: in a salt it's usually smaller, and in an alloy it also counts how the atoms share the space.", "Our own script averages the atoms' charges, and gives any maximum of the density on a bond between two like atoms of a non-metal or metalloid to those atoms.", "The remaining notes are on the crystal's structure and ground state.", "r²SCAN binds monovalent Cu in halides too weakly against divalent Cu and the metal, by 0.3 to 0.5 eV for each Cu atom in our tests against measurement. So it makes the real CuCl, CuBr and CuI unstable, and halides with less Cu too stable.", "r²SCAN+rVV10 puts Cu's and Ag's filled d levels too high, so such a compound's gap is typically 1 to 2 eV too narrow, and can close."], "caution": "The crystal's structure or ground state is in some doubt; see the notes after the results.", "structure": {"cell": {"a": 5.43, "c": 21.145}, "sites": [["Cs", "3a", 0, 0, 0], ["Cu", "3b", 0, 0, 0.5], ["Cl", "6c", 0, 0, 0.4014]], "relaxed_in": "r²SCAN+rVV10", "starting_structure": "a calculated one from the Alexandria database"}, "values": {"mean_charges_e": {"Cs": 0.88, "Cu": 0.52, "Cl": -0.7}, "mean_basin_volumes_Å3": {"Cs": 39.0, "Cu": 24.5, "Cl": 36.1}}, "ground_state": {"method": "r²SCAN+rVV10", "program": "our DFT code", "energy_above_hull_meV_per_atom": 145, "magnetic_order": "none"}, "notes_on_the_results": {"notes": ["The basins leave out 25% of the cell, where the density is under 0.001 electrons per bohr³.", "The remaining notes are on the crystal's structure and ground state.", "Another structure of this formula, one built by analogy with a form of CsAgCl₂, in space group Cmcm, lies 112 meV per atom below the crystal."]}, "run_times": {"this_property": ["Our DFT code, r²SCAN+rVV10 single point with Bader charges (4 atoms, 245 k-points): 12 s on 4 vCPUs (AMD EPYC)."]}}